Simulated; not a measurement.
{"formula": "Sr3In11", "space_group": "Immm", "property": "electric field gradients and quadrupole couplings", "method": {"name": "r²SCAN", "program": "dft", "known_error": "In our tests on 74 crystals, 83 quadrupole couplings of various elements lay typically 10% from the measured ones, and within 25% four times in five, though small ones can be far off."}, "notes": ["The gradients are for atoms at rest. Vzz is the tensor's principal value of largest size. A coupling is the size of eQVzz/h, for the isotope's tabulated quadrupole moment Q (Stone, IAEA, INDC(NDS)-0833, 2021). A site's number counts its element's sites in the structure's order.", "Spin–orbit coupling is left out, which can move the gradients at and beside In. In our tests it moved some heavy elements' by next to nothing, and Bi's in Bi₂Se₃ by over half."], "caution": "Some of these results are doubtful; see the notes after them.", "values": {"sites": {"Sr1": {"Vzz_1e21_V_per_m2": 1.68, "asymmetry": 0.47, "isotope": "87Sr", "quadrupole_coupling_size_MHz": 12.4, "highest_NQR_line_MHz": 2.03}, "Sr2": {"Vzz_1e21_V_per_m2": 1.47, "asymmetry": 0.26, "isotope": "87Sr", "quadrupole_coupling_size_MHz": 10.8, "highest_NQR_line_MHz": 1.8}, "In1": {"Vzz_1e21_V_per_m2": -5.78, "asymmetry": 0.65, "Vzz_axis": "along c", "isotope": "115In", "quadrupole_coupling_size_MHz": 108, "highest_NQR_line_MHz": 17.4}, "In2": {"Vzz_1e21_V_per_m2": 5.4, "asymmetry": 0.87, "Vzz_axis": "along a", "isotope": "115In", "quadrupole_coupling_size_MHz": 101, "highest_NQR_line_MHz": 15.7}, "In3": {"Vzz_1e21_V_per_m2": -7.12, "asymmetry": 0.66, "Vzz_axis": "at 58° to its shortest bond (to In)", "isotope": "115In", "quadrupole_coupling_size_MHz": 133, "highest_NQR_line_MHz": 21.3}, "In4": {"Vzz_1e21_V_per_m2": 2.26, "asymmetry": 0.44, "Vzz_axis": "towards a neighbouring In", "isotope": "115In", "quadrupole_coupling_size_MHz": 42.1, "highest_NQR_line_MHz": 6.91}}}, "structure": {"cell": {"a": 4.894, "b": 11.352, "c": 14.349}, "sites": [["Sr", "2a", 0, 0, 0], ["Sr", "4i", 0, 0, 0.3138], ["In", "2d", 0.5, 0, 0.5], ["In", "4h", 0, 0.2, 0.5], ["In", "8l", 0, 0.2755, 0.1476], ["In", "8l", 0, 0.374, 0.341]], "relaxed_in": "r²SCAN", "starting_structure": "a calculated one from the Materials Project"}, "ground_state": {"method": "r²SCAN", "program": "dft", "energy_above_hull_meV_per_atom": 7, "magnetic_order": "none"}, "notes_on_the_results": {"notes": ["At In4, a coarser mesh of k-points changes the gradient by 14%.", "By Löwdin's projections, In1's p orbital along the axis of Vzz holds 0.68 electrons, and the two across it 0.57 each on average; In2's p orbital along the axis of Vzz holds 0.58 electrons, and the two across it 0.66 each on average; In3's p orbital along the axis of Vzz holds 0.74 electrons, and the two across it 0.60 each on average. These counts move charge from anions to cations, so they compare only between sites with like neighbours, and to about 0.03 electron. In our tests an imbalance of under 0.2 electron followed the gradient poorly.", "At Sr1 and Sr2, a coarser mesh of k-points may change the gradient by up to a quarter, or by 0.04 × 10²¹ V/m² where it is small.", "Where the asymmetry is near 1, Vzz's sign and axis say little."]}, "run_times": {"this_property": ["r²SCAN single point with electric field gradients, 2 runs (14 atoms): 15 s (288 k-points) and 31 s (640 k-points) on 16 vCPUs (AMD EPYC).", "r²SCAN single point (14 atoms, 288 k-points): 19 s on 16 vCPUs (AMD EPYC).", "Together these used 17 vCPU-minutes."]}}